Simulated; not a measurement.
{"formula": "PtCrSnO6", "space_group": "P4_2nm", "property": "lattice thermal conductivity", "of": {"temperature_K": 300}, "method": {"name": "the phonons' Boltzmann equation with three-phonon, four-phonon and isotope scattering but none by spins, and wave-like tunnelling between branches, on forces from r²SCAN", "program": "The DFT code, phono3py 4.13 and FourPhonon 1.3, with our own scripts for the force constants", "known_error": "In our test of r²SCAN near 300 K on 44 crystals that are bonded in three dimensions, it lay typically 13% above single crystals' measured values and 50% above polycrystals', and one in ten was off by a factor of 2. None of those was a metal or a magnet, or held hydrogen."}, "notes": ["The conductivity is a mean over directions, for the perfect lattice as it is at 0 K, whether or not that survives to this temperature.", "The force constants were fitted to the forces in 78 randomly displaced supercells, without the long-range forces of Born charges, for which the crystal's gap in r²SCAN is too narrow.", "The forces are those of the ferromagnetic state that was calculated, at 0 K. Heat that the spins carry is left out, and so is their scattering of phonons. That scattering would lower the lattice's part, above all where the spins are disordered. In our test at 300 K, MnF₂, MnO and MnTe, and NiO and Fe₂O₃ with a U, came out at 0.7 to 1.4 times their measured conductivities, but Cr₂O₃ at 3.4 times.", "The strongest bonds set the cubic forces' share, which says little of a loosely held atom.", "The carriers' medians are weighted by the heat that each mode carries, and that of the free path needn't be the product of the other two. These medians follow whichever modes still carry the heat, so more scattering can raise them.", "Branches are counted from the lowest at each wavevector.", "The phonons' mesh has 405 wavevectors, and a listed mode's share of the heat is that of all its equivalent wavevectors together. The modes nearest Γ also stand for the longer waves that the mesh misses, so their shares, and those of the lowest frequencies, depend on the mesh.", "Tunnelling between branches is in the conductivity, and is left out of the shares of the heat and of the medians.", "The grains' walls are taken to scatter every phonon. The values by axis within one grain include tunnelling.", "The crystal is taken as perfectly ordered, and any mixing of its elements on one kind of site, as in a solid solution, would usually lower the conductivity, and greatly if their masses differ widely.", "The heat capacity and the diffusivity too are the vibrations' alone.", "Wavevectors q are in the reciprocal axes of the conventional cell.", "The values leave out spin–orbit coupling.", "The remaining notes are on the crystal's structure and ground state.", "r²SCAN can choose the wrong magnetic order, or give one to a crystal that really has none."], "caution": "The crystal's structure or ground state is in some doubt; see the notes after the results.", "values": {"conductivity_W_per_m_K": 24, "conductivity_by_axis_W_per_m_K": {"a": 23, "b": 23, "c": 25}, "isotopically_pure_conductivity_W_per_m_K": 24, "conductivity_in_100_nm_grains_W_per_m_K": 12, "conductivity_by_axis_within_one_100_nm_grain_W_per_m_K": {"a": 12, "b": 12, "c": 11}, "frequency_below_which_heat_is_carried_in_100_nm_grains_cm-1": {"50%": 107, "90%": 211}, "percent_of_heat_by_the_lowest_three_branches_in_100_nm_grains": 60, "lattice_thermal_diffusivity_mm2_per_s": 8.6, "isochoric_heat_capacity_MJ_per_m3_K": 2.77, "heat_carriers": {"median_free_path_nm": 97, "median_speed_km_per_s": 3.5, "median_lifetime_ps": 24, "percent_of_heat_capacity_that_carries_half_the_heat": 1.1}, "frequency_below_which_heat_is_carried_cm-1": {"50%": 78, "90%": 159}, "percent_of_heat_by_frequency_cm-1": {"0 to 50": 22, "50 to 75": 25, "75 to 100": 19, "100 to 125": 15, "125 to 150": 9, "150 to 175": 4, "175 to 200": 2, "200 to 225": 2, "over 225": 4}, "percent_of_heat_by_branch": {"1": 31, "2": 21, "3": 23, "4": 5, "5": 8, "6": 2, "7 to 54": 10}, "modes_that_carry_the_most_heat": [{"branch": 3, "at": "q = (1/9, 0, 1/5)", "equivalent_wavevectors": 8, "frequency_cm-1": 73, "speed_km_per_s": 6.7, "lifetime_ps": 44, "percent_of_heat": 5.4}, {"branch": 3, "at": "q = (0, 0, 1/5)", "equivalent_wavevectors": 2, "frequency_cm-1": 56, "speed_km_per_s": 7.7, "lifetime_ps": 110, "percent_of_heat": 4.8}, {"branch": 3, "at": "q = (1/9, 0, 0)", "equivalent_wavevectors": 4, "frequency_cm-1": 48, "speed_km_per_s": 5.8, "lifetime_ps": 60, "percent_of_heat": 3.5}, {"branch": 1, "at": "q = (1/9, 0, 0)", "equivalent_wavevectors": 4, "frequency_cm-1": 29, "speed_km_per_s": 3.5, "lifetime_ps": 160, "percent_of_heat": 3.5}, {"branch": 1, "at": "q = (1/9, 0, 1/5)", "equivalent_wavevectors": 8, "frequency_cm-1": 38, "speed_km_per_s": 3.5, "lifetime_ps": 97, "percent_of_heat": 3.3}, {"branch": 1, "at": "q = (2/9, 1/9, 1/5)", "equivalent_wavevectors": 16, "frequency_cm-1": 59, "speed_km_per_s": 4.0, "lifetime_ps": 34, "percent_of_heat": 2.3}, {"branch": 2, "at": "q = (1/9, 1/9, 1/5)", "equivalent_wavevectors": 8, "frequency_cm-1": 57, "speed_km_per_s": 4.2, "lifetime_ps": 44, "percent_of_heat": 1.9}, {"branch": 2, "at": "q = (1/9, 0, 1/5)", "equivalent_wavevectors": 8, "frequency_cm-1": 48, "speed_km_per_s": 4.6, "lifetime_ps": 33, "percent_of_heat": 1.9}], "heat_capacity_weighted_anharmonic_linewidth_percent_of_frequency": 0.79, "cubic_forces_at_classical_thermal_displacements_percent_of_harmonic": 13, "four_phonon_percent_of_heat_carrying_phonons_scattering": 2, "tunnelling_percent_of_conductivity": 1}, "structure": {"cell": {"a": 4.569, "c": 9.321}, "sites": [["Pt", "2a", 0, 0, 0], ["Cr", "2a", 0, 0, 0.3354], ["Sn", "2a", 0, 0, 0.6662], ["O", "4c", 0.185, 0.185, 0.1726], ["O", "4c", 0.2026, 0.2026, 0.8363], ["O", "4c", 0.1931, 0.1931, 0.4937]], "relaxed_in": "r²SCAN", "starting_structure": "a calculated one from the Alexandria database"}, "ground_state": {"method": "r²SCAN", "program": "dft", "energy_above_hull_meV_per_atom": 46, "magnetic_order": "ferromagnetic"}, "notes_on_the_results": {"notes": ["The conductivity would be 2% higher without four-phonon scattering, and unchanged in the relaxation-time approximation.", "Our own correction for the longest sound waves, which phono3py's mesh samples poorly, gives 14% of the conductivity.", "By the fitted force constants, the lowest optical mode at Γ is 107 cm⁻¹, moving the atoms mostly perpendicular to c, with 59% of its kinetic energy on Sn and 32% on Pt; and the lowest mode of the waves that double the cell, at Z, is 57 cm⁻¹, moving the atoms mostly perpendicular to c, with 39% of its kinetic energy on Pt, 33% on Sn, 18% on O and 10% on Cr. A mode can be low because its atoms are heavy, so these shares needn't show which atom is held most loosely.", "A separate calculation of its harmonic spectrum, by frozen waves, found no imaginary mode at its own wavevectors.", "The remaining notes are on the crystal's structure and ground state.", "Without a U, the gap in r²SCAN of a compound with moments on an open d shell can be several times too narrow."]}, "run_times": {"this_property": ["Drawing of randomly displaced supercells: 2 s on 4 vCPUs (AMD EPYC).", "r²SCAN single point, 82 runs (spin-polarised): from 48 s (54 atoms, 36 k-points) to 6.9 min (90 atoms, 4×4×4 k-mesh) on 16 vCPUs (AMD EPYC), summing to 2.7 h.", "phono3py and FourPhonon, phonon Boltzmann transport with three-phonon scattering and randomly sampled four-phonon processes, after a fit of force constants to given forces (18 atoms, 405 three-phonon q-points): 2.5 min on 16 vCPUs (AMD EPYC).", "Together these used 44 vCPU-hours."]}}